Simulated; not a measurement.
{"formula": "BiZnInF6", "space_group": "P312", "property": "band gap", "method": {"name": "HSE06, without phonons or spin–orbit coupling, but for the values that name the coupling", "program": "dft", "known_error": "In our tests on 56 compounds of Tl, Pb or Bi, HSE06 without spin–orbit coupling missed the measured gap by 0.5 eV on average, and was usually too wide."}, "notes": ["HSE06's band edges were sought on its k-mesh, at points where the ground state's bands lie at or near their edges, and where its own levels pointed to a narrower gap. So a place that symmetry doesn't fix is usually taken from those bands, and is only rough.", "The change that spin–orbit coupling makes to the gap is from HSE06 made self-consistent with it.", "In our tests on 16 gaps under 4 eV, HSE06 with the coupling was 0.2 eV narrower than measured on average, and it can be 1 eV narrower in an ionic crystal.", "Coordinates of k are in the reciprocal axes of the conventional cell."], "values": {"band_gap_eV": 4.37, "gap_type": "indirect", "valence_top_at": "near k = (0.66, −0.33, 0.23)", "conduction_bottom_at": "near k = (0.44, 0.11, 0.44)", "least_direct_gap_eV": 4.5, "least_direct_gap_at": "near k = (0.65, −0.33, 0.09)", "band_gap_with_spin_orbit_eV": 3.54, "least_direct_gap_with_spin_orbit_eV": 3.66}, "structure": {"cell": {"a": 5.84, "c": 5.622}, "sites": [["Bi", "1a", 0, 0, 0], ["Zn", "1c", "1/3", "2/3", 0], ["In", "1f", "2/3", "1/3", 0.5], ["F", "6l", 0.0571, 0.3625, 0.2019]], "relaxed_in": "r²SCAN", "starting_structure": "a calculated one from the Alexandria database"}, "ground_state": {"method": "r²SCAN", "program": "dft", "energy_above_hull_meV_per_atom": 178, "band_gap_eV": 3.68, "band_gap_with_spin_orbit_eV": 2.88, "magnetic_order": "none"}, "run_times": {"this_property": ["HSE06 single point with band energies, 2 runs (9 atoms, bands at 4 k-points): 25 s (4×4×4 k-mesh) and 29 s (3×3×3 k-mesh) on 16 vCPUs (AMD EPYC).", "HSE06+SOC single point with band energies (9 atoms, 3×3×3 k-mesh, bands at 4 k-points): 1.7 min on 16 vCPUs (AMD EPYC).", "Together these used 42 vCPU-minutes."]}}